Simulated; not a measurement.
{"formula": "Sc3TiAs4", "space_group": "Cmmm", "property": "Bader charges", "method": {"name": "r²SCAN, with Bader's analysis of the density", "program": "our DFT code", "known_error": "In our tests on over 100 crystals, our DFT code's and VASP's mean charges of an element differed by 0.01 e in the median, and by about 0.3 e at most, in perchlorates, where our DFT code's match a calculation with all the electrons."}, "notes": ["A Bader charge is not an oxidation state: in a salt it's usually smaller, and in an alloy it also counts how the atoms share the space.", "Our own script averages the atoms' charges, and gives any maximum of the density on a bond between two like atoms of a non-metal or metalloid to those atoms.", "Electrons between the atoms, as in an electride, count as an atom's unless the density has a maximum there."], "values": {"mean_charges_e": {"Sc": 1.65, "Ti": 1.55, "As": -1.62}, "mean_basin_volumes_Å3": {"Sc": 10.9, "Ti": 10.8, "As": 28.3}}, "structure": {"cell": {"a": 7.645, "b": 10.766, "c": 3.804}, "sites": [["Sc", "2a", 0, 0, 0], ["Sc", "4f", 0.25, 0.25, 0.5], ["Ti", "2b", 0.5, 0, 0], ["As", "4h", 0.2592, 0, 0.5], ["As", "4i", 0, 0.2548, 0]], "relaxed_in": "r²SCAN", "starting_structure": "a calculated one from the Alexandria database"}, "ground_state": {"method": "r²SCAN", "program": "our DFT code", "energy_above_hull_meV_per_atom": 32, "magnetic_order": "none"}, "run_times": {"this_property": ["Our DFT code, r²SCAN single point with Bader charges (8 atoms, 600 k-points): 32 s on 4 vCPUs (AMD EPYC)."]}}